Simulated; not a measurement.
{"formula": "Ca3MnBr8", "space_group": "R-3m", "property": "relaxed structure and formation energy", "method": {"name": "r²SCAN+U+rVV10 (U = 1.7 eV on Mn)", "program": "dft", "known_error": "On oxides and halides with a U in our tests, it missed measured formation enthalpies by 0.03 eV per atom and volumes by 2% on average. Its competing phases and elements may have used any of our builds. Put on one zero, their energies agreed within 0.13 meV per atom in nine of ten, but about one magnetic run in fifty ended in another state."}, "notes": ["A learned potential took the relaxation's first steps, and DFT finished it. No distortion of lower symmetry was looked for, except any that an order of spins or orbitals brings, so the crystal may be unstable against one.", "The hull is built from a list of measured and predicted phases of these elements, in the same method. Most of those were relaxed by a learned potential and then loosely by DFT, which in a few left the potential's cell as it was.", "The energies of the metals with a U, and of O₂, F₂ and Cl₂, each have a shift that is fitted to measured formation enthalpies.", "A label such as Br1 counts that element's sites, in the structure's order.", "The formation energy is relative to fcc Ca, Mn's fitted energy and solid Br₂.", "Its gap is called direct or indirect in the zone of the magnetic cell, which is twice as large as the crystal's primitive cell and folds its bands.", "In our tests on five chlorides and bromides, the gap in r²SCAN with a U was up to 1.5 eV too narrow.", "r²SCAN+U+rVV10 can choose the wrong magnetic order, or give one to a crystal that really has none."], "values": {"formation_energy_eV_per_atom": -2.027, "energy_above_hull_meV_per_atom": 11, "band_gap_eV": 4.03, "gap_is_direct": true, "least_direct_gap_eV": 4.03, "density_g_per_cm3": 3.65, "volume_Å3_per_atom": 30.91, "magnetic_order": "antiferromagnetic", "kind_of_order_is_decided_in_this_method": true, "net_moment_μB_per_formula_unit": 0.0, "dimensions_of_bonding": 2, "is_polar": false, "nearest_neighbours_Å": {"Mn–Br": 2.73, "Ca–Br": 2.86}, "neighbours": {"Ca": "6 Br (2 at 2.86 and 4 at 2.90 Å) [CaBr₆ octahedron, angles 82 to 98°]", "Mn": "6 Br at 2.73 Å [MnBr₆ octahedron]", "Br1": "3 Ca at 2.86 Å", "Br2": "1 Mn at 2.73 Å and 2 Ca at 2.90 Å"}, "lowest_mixture_of_other_formulas": [{"formula": "CaBr2", "space_group": "R-3m", "share_of_atoms": 0.75, "formation_energy_eV_per_atom": -2.298, "structure_is_from": "Alexandria"}, {"formula": "MnBr2", "space_group": "P-3m1", "share_of_atoms": 0.25, "formation_energy_eV_per_atom": -1.26}], "energy_above_that_mixture_meV_per_atom": 11}, "structure": {"cell": {"a": 8.267, "c": 18.8}, "sites": [["Ca", "9d", 0.5, 0, 0.5], ["Mn", "3b", 0, 0, 0.5], ["Br", "6c", 0, 0, 0.2505], ["Br", "18h", 0.1577, 0.8423, 0.5818]], "relaxed_in": "r²SCAN+U+rVV10 (U = 1.7 eV on Mn)", "before_relaxation": {"source": "a calculated one from the Alexandria database", "space_group": "C2/m", "cell": {"a": 14.5, "b": 8.371, "c": 8.541, "beta": 125.14}, "sites": [["Ca", "2a", 0, 0, 0], ["Ca", "4e", 0.25, 0.25, 0], ["Mn", "2b", 0, 0.5, 0], ["Br", "4i", 0.2439, 0, 0.2279], ["Br", "4i", 0.2685, 0, 0.7798], ["Br", "8j", 0.0037, 0.2653, 0.7801]]}}, "notes_on_the_results": {"notes": ["The crystal's relaxation began in space group C2/m with 12 atoms in the primitive cell, and ended within 0.03 Å of the higher symmetry of space group R-3m.", "Through its 6 Br, Ca shares edges with 4 Ca and 2 Mn. Through its 6 Br, Mn shares edges with 6 Ca.", "The strongest bonds, judged by their lengths, form layers, and the shortest contact between those is Br–Br at 3.88 Å.", "The CaBr₂ in the mixture lies 7 meV per atom below a measured form, which is in space group Pnnm (COD 4031227).", "No other structure of this formula was found to lie lower.", "The spins lie 7.9 Å or more apart and hardly couple, so they would be paramagnetic at all but the lowest temperatures.", "Occupations of the d shells' natural orbitals, out of 1 for each spin, with U = 1.7 eV on Mn: Mn, majority 1.00 × 5 and minority 0.09 × 2, 0.02 × 3."]}, "run_times": {"relaxation_and_ground_state": ["The learned potential PET-OMat, first guess at the structure, which DFT may not use (12 atoms): 8 s on 4 vCPUs (AMD EPYC).", "r²SCAN+U+rVV10 single point, 4 runs (12 atoms, spin-polarised): from 10 s (30 k-points, light settings) to 16 s (3×3×3 k-mesh) on 4 vCPUs (AMD EPYC), summing to 49 s.", "r²SCAN+U+rVV10 single point, 8 runs (spin-polarised, light settings): from 6 s (24 atoms, 12 k-points) to 13 s (24 atoms, 24 k-points) on 16 vCPUs (AMD EPYC), summing to 75 s.", "r²SCAN+U+rVV10 relaxation, 6 runs (spin-polarised): from 9 s (12 atoms, 3×3×3 k-mesh, 2 steps) to 25 s (24 atoms, 60 k-points, 2 steps) on 16 vCPUs (AMD EPYC), summing to 1.7 min.", "r²SCAN+U+rVV10 single point with band energies, 2 runs (24 atoms, 60 k-points, spin-polarised): 25 s (bands at 5 k-points) and 54 s (bands at 55 k-points) on 16 vCPUs (AMD EPYC).", "Together these used 72 vCPU-minutes."]}}